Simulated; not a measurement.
{"formula": "Zr3AuZn3", "space_group": "Imm2", "property": "orbital make-up of the electronic states", "method": {"name": "r²SCAN, with Löwdin's projections of the states", "program": "our DFT code", "known_error": "In our tests on 61 crystals, our DFT code and VASP agreed within 0.05 eV on a centre and 1 point on a share nine times in ten, but another choice of orbitals often changes a share by 10 to 60% of itself, and typically moves a centre by 0.1 eV, or by 0.3 for an early metal's d and 0.7 for a metal's p."}, "notes": ["Our DFT code projects the states on free atoms' orbitals, made orthogonal by Löwdin's method, and our own script averages over energy, so counts and shares are approximate.", "A shell's centre is the mean energy of the middle 80% of its filled states, over all its element's atoms, and its marks are the means around their 10% and 90% points. Its count includes its share of the bonds, so a formally empty shell has one too.", "In our tests against measurement (in arXiv:1505.05245 and arXiv:2007.11150), r²SCAN put the d states of Zn and Cd 1.6 to 3.2 eV too high.", "Energies are from the Fermi level, and states are counted down to −12 eV, or −17 for Zr 4d and Zn 3d. A shell may have gaps between its marks, so its centre is a mean and needn't be a level. Weight in a distant band can pull a mark far out, and the centre too.", "Densities of states are of both spins, and are converged to about 5%, except beside narrow peaks and in dips. Those at the Fermi level are averaged over about 0.1 eV, so beside a steep edge they take in its tail.", "The rest of the states lies in shells that aren't named, such as most elements' outer s, or in no orbital, as between the atoms. Most metals' empty p shells aren't projected on, so their neighbours' counts and shares take in part of that weight.", "These states are calculated without spin–orbit coupling, which would split Au 5d."], "caution": "The crystal's structure or ground state is in some doubt; see the notes after the results.", "values": {"filled_shells": {"Zr 4d": {"electrons_per_atom": 3.4, "centre_eV": -1.7, "lower_mark_eV": -5.3, "upper_mark_eV": -0.3}, "Au 5d": {"electrons_per_atom": 9.6, "centre_eV": -5.26, "lower_mark_eV": -6.6, "upper_mark_eV": -4.0}, "Zn 3d": {"electrons_per_atom": 9.9, "centre_eV": -7.28, "lower_mark_eV": -7.7, "upper_mark_eV": -6.7}}, "states_at_the_fermi_level_per_eV_per_atom": 0.63, "mean_states_per_eV_per_atom_in_ranges_from_the_fermi_level": {"−1.5 to 0 eV": 0.78, "−0.3 to 0 eV": 0.69, "0 to 0.3 eV": 0.76, "0 to 1.5 eV": 0.6}, "shares_at_the_fermi_level_percent": {"Zr 4d": 69, "Au 5d": 2, "Zn 3d": 1, "the rest": 27}, "states_at_the_fermi_level_per_eV_per_atom_of_its_element": {"Zr 4d": 1.02, "Au 5d": 0.1, "Zn 3d": 0.016}}, "structure": {"cell": {"a": 3.251, "b": 4.276, "c": 18.667}, "sites": [["Zr", "2a", 0, 0, 0], ["Zr", "2a", 0, 0, 0.401], ["Zr", "2b", 0, 0.5, 0.1971], ["Au", "2b", 0, 0.5, 0.7664], ["Zn", "2a", 0, 0, 0.5584], ["Zn", "2a", 0, 0, 0.8452], ["Zn", "2b", 0, 0.5, 0.629]], "relaxed_in": "r²SCAN", "starting_structure": "a calculated one from the Alexandria database"}, "ground_state": {"method": "r²SCAN", "program": "our DFT code", "energy_above_hull_meV_per_atom": 69, "magnetic_order": "ferromagnetic", "kind_of_order_is_decided_in_this_method": false}, "notes_on_the_results": {"notes": ["Within 1.5 eV of the Fermi level the density of states, per eV and atom and averaged over about 0.1 eV, is highest (0.99) at −0.45 eV. It stays above half of that from −1.78 to +0.83 eV, which reaches beyond those 1.5 eV. Within 1.5 eV of the Fermi level it is lowest (0.43) at +1.25 eV.", "The remaining notes are on the crystal's structure and ground state.", "The magnetic order is undecided, since the lowest states are too close to rank with confidence. DFT often gives a metal weak moments that the real one lacks, so this one's may not be real."]}, "run_times": {"this_property": ["Our DFT code, r²SCAN single point with density of states (7 atoms, 11×11×11 k-mesh, 20×20×20 k-mesh for the density of states, spin-polarised): 4.8 min on 16 vCPUs (AMD EPYC)."]}}